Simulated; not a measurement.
{"formula": "ScPd8Te2", "space_group": "Immm", "property": "plasma frequency and Fermi velocity", "method": {"name": "r²SCAN", "program": "The DFT code and BoltzTraP2 26.3.1", "known_error": "In our tests on 28 metals, its plasma frequencies missed the measured ones by 13% in the median and were mostly too high, most of all in the magnets Fe and FeSn, at 1.7 and 2.6 times the measured."}, "notes": ["BoltzTraP2 interpolated the bands from 3449 irreducible k-points. The sums over the Fermi surface are at 300 K, without spin–orbit coupling. The plasma frequency is Drude's, unscreened. All electrons are taken to have one mean free path λ, which isn't calculated. Correlations that make electrons heavier are left out."], "structure": {"cell": {"a": 4.037, "b": 7.407, "c": 12.695}, "sites": [["Sc", "2a", 0, 0, 0], ["Pd", "4h", 0, 0.2259, 0.5], ["Pd", "4j", 0.5, 0, 0.1479], ["Pd", "8l", 0, 0.2593, 0.1671], ["Te", "4i", 0, 0, 0.3358]], "relaxed_in": "r²SCAN", "starting_structure": "a calculated one from the Alexandria database"}, "values": {"plasma_frequency_eV": 3.09, "rms_fermi_velocity_1e5_m_per_s": 3.2, "resistivity_times_mean_free_path_1e-16_ohm_m2": 19.5, "lowest_plasma_frequency_eV": 2.63, "highest_plasma_frequency_eV": 3.7, "resistivity_times_mean_free_path_along_best_axis_1e-16_ohm_m2": 15.0, "resistivity_times_mean_free_path_along_worst_axis_1e-16_ohm_m2": 24.0}, "ground_state": {"method": "r²SCAN", "program": "dft", "energy_above_hull_meV_per_atom": 47, "magnetic_order": "none"}, "notes_on_the_results": {"notes": ["The plasma frequency is 3.70 eV along b, 2.83 along c and 2.63 along a, with a root mean square of 3.09. On their own k-mesh, these sums have 0.62 states per eV and atom at the Fermi level.", "The resistivity times λ is 15.0 × 10⁻¹⁶ Ω m² along b, 22.1 along a and 24.0 along c, with a harmonic mean of 19.5."]}, "run_times": {"this_property": ["r²SCAN single point with band energies, 13 runs (11 atoms, 240 k-points): from 8 s (bands at 77 k-points) to 32 s (bands at 863 k-points) on 16 vCPUs (AMD EPYC), summing to 5.0 min.", "BoltzTraP2, band interpolation and Boltzmann transport, 4 runs (11 atoms): from 3 s (5 bands, 77 irreducible k-points) to 13 s (6 bands, 1,272 irreducible k-points) on 4 vCPUs (AMD EPYC), summing to 27 s.", "BoltzTraP2, band interpolation and Boltzmann transport (11 atoms, 6 bands, 3,449 irreducible k-points): 32 s on 32 vCPUs (AMD EPYC).", "Together these used 99 vCPU-minutes."]}}